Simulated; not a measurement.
{"formula": "K9BiP4S16", "space_group": "P2_12_12", "property": "spin–orbit splittings at the band edges", "method": {"name": "r²SCAN with spin–orbit coupling", "program": "dft", "known_error": "In our tests on 11 semiconductors with no atom heavier than tellurium, r²SCAN's split-off energies were typically 5% under the measured ones (in Carrier and Wei, arXiv:cond-mat/0403409), while its gaps are usually too narrow, and its spin splittings have had only one test against measurement (Sakano et al., arXiv:1205.3005)."}, "notes": ["The bands, and so the gap, were made self-consistent with spin–orbit coupling, with no atom moved.", "Coordinates of k are in the reciprocal axes of the conventional cell.", "The remaining notes are on the crystal's structure and ground state.", "Without spin–orbit coupling, the gap in r²SCAN+rVV10 of a compound of Pb, Bi or Po can be far wider than the real one, as it is in PbTe and Bi₂Te₃.", "With spin–orbit coupling a gap in r²SCAN+rVV10 is usually too narrow, so it needn't be nearer the real one than the gap without."], "caution": "The crystal's structure or ground state is in some doubt; see the notes after the results.", "structure": {"cell": {"a": 8.846, "b": 18.166, "c": 9.619}, "sites": [["K", "2a", 0, 0, 0.2318], ["K", "4c", 0.0047, 0.7492, 0.7516], ["K", "4c", 0.0292, 0.7737, 0.2384], ["K", "4c", 0.1265, 0.5889, 0.5177], ["K", "4c", 0.1421, 0.4238, 0.0051], ["Bi", "2a", 0, 0, 0.7242], ["P", "4c", 0.213, 0.8775, 0.5075], ["P", "4c", 0.2256, 0.1381, 0.9796], ["S", "4c", 0.0017, 0.1048, 0.9481], ["S", "4c", 0.0203, 0.1101, 0.5159], ["S", "4c", 0.1513, 0.607, 0.1876], ["S", "4c", 0.1913, 0.5871, 0.8481], ["S", "4c", 0.2013, 0.4172, 0.6727], ["S", "4c", 0.2067, 0.444, 0.3345], ["S", "4c", 0.2268, 0.2491, 1.0068], ["S", "4c", 0.2283, 0.2705, 0.4725]], "relaxed_in": "r²SCAN+rVV10", "starting_structure": "a measured one from the Crystallography Open Database"}, "values": {"r²SCAN_gap_without_the_coupling_eV": 2.34, "r²SCAN_gap_with_the_coupling_eV": 1.8, "valence_top_at": "Γ", "conduction_bottom_at": "near k = (0.17, 0, 0)", "valence_spin_splitting_meV": 0, "valence_spin_splitting_coefficient_α_eV_Å": "under 0.05", "conduction_spin_splitting_meV": 21, "conduction_spin_splitting_coefficient_α_eV_Å": 0.16}, "ground_state": {"method": "r²SCAN+rVV10", "program": "dft", "energy_above_hull_meV_per_atom": 0, "magnetic_order": "none"}, "notes_on_the_results": {"notes": ["Without the coupling, neither edge is a threefold level that lies clear of the other bands, so no split-off energy is given.", "Spins at the valence edge: the band's two branches lie within 1 meV of each other. Near Γ they have no splitting that is linear in k, or one with a coefficient under 0.05 eV Å. The fit gives about 0.034, which is too small to be resolved here.", "Spins at the conduction edge: the band's two branches lie 21 meV apart. The edge lies 0.118 Å⁻¹ from Γ, where time reversal makes them meet, and 7.3 meV lower than the band there. Near Γ they part by 2αk, with a linear coefficient α of 0.16 eV Å along [0 1 0], 0.10 along [1 0 0], and next to nothing at right angles to both. The edge's offset is partly in a direction with less splitting, and parts the levels only as 0.071 Å⁻¹ would at the largest α. The spins point towards the point or away from it, in a radial pattern, one way where k lies along [1 0 0] and the other way where it lies across that. Their component along any one axis makes up at most 76% of their squared length, with each direction of k weighted by its splitting squared. But the spin–orbit field that splits the branches keeps less to one axis than the spins do, since they follow it more fully along some axes than along others. The field's share, which is the largest α² over the sum of α² along α's three principal axes, is 72%, and counts as the overall share. Rashba's pattern makes up 0% of the spins' squared length, with the same weights.", "The remaining notes are on the crystal's structure and ground state.", "The ground state's band edges weren't searched for again with spin–orbit coupling, so its gap with that may be too wide."]}, "run_times": {"this_property": ["r²SCAN single point, 2 runs (60 atoms): 18 s (8 k-points) and 34 s (24 k-points) on 16 vCPUs (AMD EPYC).", "r²SCAN single point with band energies, 2 runs (60 atoms, 8 k-points): 39 s (bands at 21 k-points) and 63 s (bands at 28 k-points) on 16 vCPUs (AMD EPYC).", "r²SCAN+SOC single point with band energies (60 atoms, 8 k-points, with a search for the band edges over many further k-points): 8.0 min on 16 vCPUs (AMD EPYC).", "Together these used 2.8 vCPU-hours."]}}